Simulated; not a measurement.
{"formula": "Na3PtGa3O8", "space_group": "R-3m", "property": "refractive index and optical absorption", "method": {"name": "r²SCAN by independent particles, moved to HSE06's gap, without excitons, local fields, phonons or spin–orbit coupling", "program": "dft", "known_error": "In our tests on 54 crystals with direct gaps over 1.2 eV, it missed the refractive index measured below the gap by 3% on average, while Abbe numbers were about a quarter too high, and absorption near the edge was often only half the measured."}, "notes": ["If p, d or f levels of Pt form a band edge, spin–orbit coupling mixes them, which can brighten a weak or forbidden transition, though not one that parity forbids, and can shrink the spread between polarisations.", "If this gap lies between the filled and the empty d levels of Pt, excitations within that shell can absorb light far below it.", "The onsets share the error of HSE06's gap. We have no test on such crystals, and in our tests on nine compounds of Pd, Pt or Ir without moments, none an oxide, fluoride or chloride, HSE06 missed the measured gap by 0.3 eV on average, either way.", "Coordinates of k are in the reciprocal axes of the conventional cell.", "The remaining notes are on the crystal's structure and ground state.", "In our tests on compounds of Rh, Ir, Pd, Pt or Au with oxygen or a halogen, the gap in r²SCAN was typically 30 to 50% narrower than HSE06's, which may itself be too wide.", "With spin–orbit coupling a gap in r²SCAN is usually too narrow, so it needn't be nearer the real one than the gap without."], "caution": "Some of these results are doubtful; see the notes after them.", "structure": {"cell": {"a": 5.996, "c": 16.063}, "sites": [["Na", "9d", 0.5, 0, 0.5], ["Pt", "3a", 0, 0, 0], ["Ga", "9e", 0.5, 0, 0], ["O", "6c", 0, 0, 0.2672], ["O", "18h", 0.1657, 0.8343, 0.6029]], "relaxed_in": "r²SCAN", "starting_structure": "a calculated one from the Alexandria database"}, "values": {"refractive_index_at_long_wavelengths": 1.9, "electronic_permittivity": 3.62, "refractive_index_at_589_nm": 1.94, "refractive_index_at_589_nm_by_polarisation": {"across c": 1.99, "along c": 1.83}, "birefringence_at_long_wavelengths": 0.148, "birefringence_at_589_nm": 0.162, "abbe_number": 36, "onset_of_direct_absorption_at_1_per_μm_eV": 5.04, "onset_above_band_gap_eV": 0.71, "onset_of_direct_absorption_at_10_per_μm_eV": 5.79, "direct_absorption_at_589_nm_per_μm": 0, "efficiency_of_an_ideal_solar_cell_0.5_μm_thick_by_direct_absorption_percent": 0.0}, "ground_state": {"method": "r²SCAN", "program": "dft", "energy_above_hull_meV_per_atom": 0, "magnetic_order": "none"}, "notes_on_the_results": {"notes": ["Every transition is moved up by 1.37 eV, which makes the least direct gap 4.57 eV, as in HSE06. The band gap in HSE06 is 4.33 eV, and without phonons nothing is absorbed between the two.", "The transition across r²SCAN's least direct gap, at the zone-boundary point k = (0, 0.5, 1), is forbidden or nearly so: its Kane energy 2|p|²/m is under 0.01 eV. The first transition at that point whose mean Kane energy is 1 eV or more lies 1.21 eV higher.", "Direct absorption that is under 1 per μm, but can still matter in a thick piece, begins at the least direct gap of 4.57 eV.", "Some polarisation reaches 1 per μm at 4.80 eV, and at 5.04 eV all of them do, a spread of 0.24 eV. By axis, it is first reached at 5.04 eV across c and 4.80 eV along c. In between, the strongest absorption falls back to 1.3 per μm, at 5.01 eV.", "Up to 12 eV, the mean ε₂, smoothed by 0.1 eV, has peaks of 6.0 at 6.9 eV, 2.6 at 9.2 eV and 3.1 at 11.4 eV.", "Spin–orbit coupling, which is left out, narrows the least direct gap by 0.17 eV, and may move the onsets by as much."]}, "run_times": {"this_property": ["HSE06 single point with band energies (15 atoms, 50 k-points, bands at 2 k-points): 26 s on 16 vCPUs (Intel Xeon).", "r²SCAN single point with independent-particle optics (15 atoms, 100 k-points, 111 bands, k·p interpolation between the k-points): 80 s on 4 vCPUs (Intel Xeon).", "r²SCAN single point with independent-particle optics (15 atoms, 100 k-points, 1 k-point for the optics, 28 empty bands): 22 s on 4 vCPUs (Intel Xeon).", "Together these used 14 vCPU-minutes."]}}